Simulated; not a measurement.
{"formula": "BaO", "space_group": "Fm-3m", "property": "the elastic constants, and the bulk, shear and Young's moduli", "method": {"name": "small strains, starting from the crystal as relaxed in LAK", "program": "VASP 6.6.1", "run_in": "LAK", "as_run": ["VASP strained the relaxed crystal, in LAK."], "in_general": "The cell is strained slightly along each independent direction, its atoms are relaxed, and the elastic constants are read from the stresses, in the ground state's own method and magnetic order. The moduli are Hill's means for a dense polycrystal at 0 K. They say how a perfect crystal gives at first, and nothing of when it yields or breaks. Our DFT code, VASP or ABINIT gives the forces and stresses, and our own scripts fit the constants to them. Outside our DFT code they also relax the atoms, and they correct VASP's stress for its cutoff."}, "notes": ["VASP strained the relaxed crystal, in LAK."], "structure": {"cell": {"a": 5.604}, "sites": [["Ba", "4a", 0, 0, 0], ["O", "4b", 0.5, 0.5, 0.5]], "relaxed_in": "LAK", "starting_structure": "a measured one from the Crystallography Open Database"}, "values": {"bulk_modulus_in_GPa": 74, "shear_modulus_in_GPa": 37, "Young's_modulus_in_GPa": 96}, "notes_on_the_results": {"notes": ["Elastic constants in GPa (atoms relaxed under strains of about 1%): C₁₁ = 127, C₁₂ = 47.7, C₄₄ = 35.9.", "A polycrystal, by Hill's mean: bulk modulus 74.0 GPa, shear modulus 37.3 GPa, Young's modulus 95.7 GPa, Poisson's ratio 0.28."]}, "run_times": {"this_calculation": ["The learned potential PET-OMat, finite-difference Hessian to precondition DFT's relaxation, 2 runs (2 atoms): 1 s each on 4 vCPUs (AMD EPYC).", "VASP, LAK relaxation in a fixed cell for the elastic constants, 2 runs (2 atoms, 432 k-points, 1 step): 27 to 30 s each on 4 vCPUs (AMD EPYC).", "Together these used 3.9 vCPU-minutes."]}}